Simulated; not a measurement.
{"formula": "IrSbBr6", "space_group": "C2", "property": "effective masses", "method": {"name": "r²SCAN+rVV10 without spin–orbit coupling or phonons, as the bare bands' conductivity masses, averaged over each edge's carriers at 300 K", "program": "The DFT code and BoltzTraP2 26.3.1", "known_error": "In our tests against HSE06 with spin–orbit coupling, r²SCAN's mean masses were 8% off for the electrons of 12 semiconductors and 13% off for the holes of nine, which were mostly too light."}, "notes": ["The layers lie in the ab plane.", "A carrier's mass is the harmonic mean over directions.", "The distance to the next band is the least at one k-point, among the states within 0.1 eV of the edge.", "Coordinates of k are in the reciprocal axes of the conventional cell.", "The remaining notes are on the crystal's structure and ground state.", "In our tests on compounds of Rh, Ir, Pd, Pt or Au with oxygen or a halogen, the gap in r²SCAN+rVV10 was typically 30 to 50% narrower than HSE06's, which may itself be too wide."], "values": {"electron_mass_mₑ": 1.6, "electron_masses_by_direction_mₑ": {"at 9° from [101]": 0.78, "along b": 3.2, "at 7° from [10−1]": 3.7}, "electron_mass_within_layers_mₑ": 2.5, "electron_density_of_states_mass_mₑ": 2.2, "effective_density_of_conduction_states_at_300_K_per_cm3": 8.2e+19, "conduction_bottom_at": "zone-boundary point k = (0, 1, 0.5)", "distance_to_the_next_conduction_band_eV": 0.25, "hole_mass_mₑ": 1.8, "hole_masses_by_direction_mₑ": {"at 12° from [101]": 1.2, "at 14° from [10−1]": 2.2, "along b": 2.7}, "hole_mass_within_layers_mₑ": 1.9, "hole_density_of_states_mass_mₑ": 1.9, "effective_density_of_valence_states_at_300_K_per_cm3": 6.3e+19, "valence_top_at": "zone-boundary point k = (0, 0, 0.5)", "distance_to_the_next_valence_band_eV": 0.72}, "structure": {"cell": {"a": 6.722, "b": 11.672, "c": 6.533, "beta": 109.68}, "sites": [["Ir", "2a", 0, 0, 0], ["Sb", "2a", 0, 0.3326, 0], ["Br", "4c", 0.225, 1.0021, 0.7638], ["Br", "4c", 0.2303, 0.1475, 0.2476], ["Br", "4c", 0.2256, 0.85, 0.2438]], "relaxed_in": "r²SCAN+rVV10", "starting_structure": "a calculated one from the Open Quantum Materials Database"}, "ground_state": {"method": "r²SCAN+rVV10", "program": "dft", "energy_above_hull_meV_per_atom": 41, "magnetic_order": "none"}, "run_times": {"this_property": ["r²SCAN+rVV10 single point with band energies, 5 runs (8 atoms, 36 k-points): from 8 s (bands at 76 k-points) to 27 s (bands at 320 k-points) on 16 vCPUs, summing to 73 s.", "BoltzTraP2, band interpolation and Boltzmann transport (8 atoms, 3 bands, 451 irreducible k-points): 6 s on 4 vCPUs (AMD EPYC).", "Together these used 20 vCPU-minutes."]}}